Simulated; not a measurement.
{"formula": "PrRh2Sn4", "space_group": "Pnma", "property": "orbital make-up of the electronic states", "method": {"name": "r²SCAN, with Löwdin's projections of the states", "program": "our DFT code", "known_error": "In our tests on 61 crystals, our DFT code and VASP agreed within 0.05 eV on a centre and 1 point on a share nine times in ten, but another choice of orbitals often changes a share by 10 to 60% of itself, and typically moves a centre by 0.1 eV, or by 0.3 for an early metal's d and 0.7 for a metal's p."}, "notes": ["Our DFT code projects the states on free atoms' orbitals, made orthogonal by Löwdin's method, and our own script averages over energy, so counts and shares are approximate.", "A shell's centre is the mean energy of the middle 80% of its filled states, over all its element's atoms, and its marks are the means around their 10% and 90% points. Its count includes its share of the bonds, so a formally empty shell has one too.", "Energies are from the Fermi level, and states are counted down to −12 eV, or −17 for Pr 5d, Sn 5s and Sn 5p. A shell may have gaps between its marks, so its centre is a mean and needn't be a level. Weight in a distant band can pull a mark far out, and the centre too.", "Densities of states are of both spins, and are converged to about 5%, except beside narrow peaks and in dips. Those at the Fermi level are averaged over about 0.1 eV, so beside a steep edge they take in its tail.", "The rest of the states lies in shells that aren't named, such as most elements' outer s, or in no orbital, as between the atoms. Most metals' empty p shells aren't projected on, so their neighbours' counts and shares take in part of that weight.", "The d shell of Pr is wide enough to take in part of the neighbours' states, so its weight in the filled states and at the Fermi level can be too high.", "These states are calculated without spin–orbit coupling, which would split Sn 5p.", "The remaining notes are on the crystal's structure and ground state.", "Pr is calculated as trivalent, with its 4f electrons held in the core, so their moment and levels are left out. Its PAW file is pslibrary's, regenerated with an added f projector that was set by agreement with VASP.", "The ground state's values with spin–orbit coupling are our DFT code's without it, plus the changes that VASP finds in r²SCAN, since our DFT code can't add it with our PAW files that hold 4f electrons in the core."], "values": {"filled_shells": {"Pr 5d": {"electrons_per_atom": 2.5, "centre_eV": -2.85, "lower_mark_eV": -7.7, "upper_mark_eV": -0.6}, "Rh 4d": {"electrons_per_atom": 8.5, "centre_eV": -2.72, "lower_mark_eV": -4.6, "upper_mark_eV": -1.3}, "Sn 5s": {"electrons_per_atom": 1.4, "centre_eV": -7.8, "lower_mark_eV": -10.0, "upper_mark_eV": -3.2}, "Sn 5p": {"electrons_per_atom": 2.5, "centre_eV": -3.41, "lower_mark_eV": -7.3, "upper_mark_eV": -0.9}}, "states_at_the_fermi_level_per_eV_per_atom": 0.3, "mean_states_per_eV_per_atom_in_ranges_from_the_fermi_level": {"−1.5 to 0 eV": 0.49, "−0.3 to 0 eV": 0.29, "0 to 0.3 eV": 0.27, "0 to 1.5 eV": 0.43}, "shares_at_the_fermi_level_percent": {"Sn 5p": 35, "Rh 4d": 30, "Pr 5d": 20, "Sn 5s": 10, "the rest": 5}, "states_at_the_fermi_level_per_eV_per_atom_of_its_element": {"Pr 5d": 0.42, "Rh 4d": 0.32, "Sn 5s": 0.054, "Sn 5p": 0.18}}, "structure": {"cell": {"a": 18.576, "b": 4.497, "c": 7.222}, "sites": [["Pr", "4c", 0.1417, 0.25, 0.0004], ["Rh", "4c", 0.2121, 0.25, 0.5154], ["Rh", "4c", 0.4662, 0.25, 0.7529], ["Sn", "4c", 0.067, 0.25, 0.4773], ["Sn", "4c", 0.3038, 0.25, 0.2214], ["Sn", "4c", 0.3187, 0.25, 0.8031], ["Sn", "4c", 0.4687, 0.25, 0.3678]], "relaxed_in": "r²SCAN", "starting_structure": "a calculated one from the Materials Project"}, "ground_state": {"method": "r²SCAN", "program": "our DFT code", "energy_above_hull_meV_per_atom": 0, "magnetic_order_without_4f_moments": "none"}, "notes_on_the_results": {"notes": ["Within 1.5 eV of the Fermi level the density of states, per eV and atom and averaged over about 0.1 eV, is highest (0.88) at the lower end of that range. Within 1.5 eV of the Fermi level it is lowest (0.25) at +0.25 eV."]}, "run_times": {"this_property": ["Our DFT code, r²SCAN single point with density of states (28 atoms, 120 k-points, 540-point k-mesh for the density of states): 3.9 min on 16 vCPUs (Intel Xeon)."]}}